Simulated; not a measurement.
{"film": "amorphous Ga–Zn oxide (Ga:Zn = 2:1)", "defect": "none", "method": "Plane-wave PAW DFT in VASP 6.6.1, with the potentials In_d, Ga_d_GW, Zn, O and H, at 450 eV, in a periodic amorphous cell of about 72 metal atoms, made self-consistent at the one k-point (¼, ¼, ¼). Each run begins with a rough one in PBEsol, which in a charged cell gives a BRMIX warning, as it starts from neutral atoms. Every run is a single point at a structure that r²SCAN relaxed in our DFT code, in a cell that a learned potential had quenched. The O K edge is the absorption of X-rays by one O's 1s electron, in the dipole approximation, as the mean of three polarisations. The cell is made self-consistent, without spin, with a whole 1s electron or half of one taken from that O and from the cell, in the meta-GGA r²SCAN or LAK. With that density held, the empty levels are found at four special k-points. A line's energy is its level, plus the cost in total energy of the whole hole in the same functional, plus one constant for each method, which puts crystalline ZnO's highest peak at 537.6 eV, the median of seven published spectra, which span 1.1 eV. Lines are Gaussians, 1 eV wide at half height, and there are no vibrations or excitations of a second electron. Everything is for 528 to 548 eV. The edge is where the cross-section first reaches 0.25 Mb, the mean energy is weighted by it, and a peak is a maximum that stands out by 3% of the highest. An initial-state shift is the depth of r²SCAN's 1s level with no hole, less the mean in the perfect cell. The O were drawn at random. In, Ga and Zn count as bonded to O within 2.65, 2.35 and 2.5 Å, and to H within 2.45, 2.2 and 2.25, and H to O within 1.3.", "film's_making": "The film is modelled by 8 cubic, periodic and stoichiometric cells of 168 atoms, with no surface and no hydrogen of their own. A learned potential cooled each from a melt, at 10 K/ps from 1,900 to 700 K, at no pressure. r²SCAN relaxed the cells to zero pressure, though a cube keeps a shear stress of about 1 GPa, and aged them: it put a vacancy (neutral, and +2) or a proton at each O, or a hydride beside each metal atom, relaxed, undid that and relaxed again, and kept any form that was over 0.04 eV lower with no O–O or metal–metal bond. A wider search can still find lower ones. A sputtered or ALD film isn't made so, and its structure may differ.", "known_errors": "At three sites in r²SCAN with a whole hole, a 3×3×3 mesh in place of the four k-points changed the cross-section by 1% on average, and moved the edge and peaks by at most 0.1 eV, though a faint peak can come or go. No larger cell was tried, and no second code has repeated a spectrum.", "lab_check": "Six measured peaks of crystalline β-Ga₂O₃, In₂O₃ and Mg(OH)₂ were compared with our nearest ones. On the scale that we had fixed beforehand, from the highest peaks of ZnO and MgO, r²SCAN's with a whole hole were 1.0 eV off on average, or 30% of the peaks' spacing, which misses our bar of 15%. That matched different peaks of MgO, so after seeing the spectra we set the scale here on ZnO alone. On it the miss is 0.5 eV (15%) with a whole hole in either functional, which is no fresh test. Half a hole does as well on the oxides, but gives no separate first peak in the hydroxide. The heights weren't checked, and we found no measured spectrum of a film like these or of a defect.", "series": "O K edges: perfect cells of amorphous Ga–Zn oxide (Ga:Zn = 2:1)", "cell": {"name": "cell 2", "atoms": "Ga48 Zn24 O96", "side_Å": 12.77, "film's_density_g/cm³": 5.08}, "atoms": [{"O": "atom 161", "neighbours_(and_how_many_O_each_metal_has)": "Ga at 1.89 Å (4 O), Ga at 1.91 Å (4 O), Zn at 2.11 Å (4 O), Zn at 2.20 Å (4 O)", "initial-state_shift_in_r²SCAN_eV": 0.7, "cross-section_in_Mb_at_every_0.5_eV_from_528_eV": {"r²SCAN, whole hole": "0.00 0.00 0.00 0.00 0.00 0.00 0.00 0.01 0.05 0.12 0.32 0.73 1.25 1.53 1.39 1.09 0.96 0.88 0.75 0.72 0.78 0.84 0.77 0.66 0.59 0.54 0.43 0.34 0.35 0.37 0.32 0.28 0.29 0.31 0.27 0.26 0.31 0.35 0.34 0.33 0.33"}, "peaks_in_eV_(and_Mb)": {"r²SCAN, whole hole": "534.5 (1.53), 538.4 (0.84)", "r²SCAN, half a hole": "535.0 (1.36), 538.2 (1.08)", "LAK, whole hole": "534.5 (1.43), 538.3 (0.79)"}, "edge_eV": {"r²SCAN, whole hole": 532.87, "r²SCAN, half a hole": 532.89, "LAK, whole hole": 532.75}, "mean_energy_eV": {"r²SCAN, whole hole": 538.37, "r²SCAN, half a hole": 538.77, "LAK, whole hole": 538.33}}, {"O": "atom 95", "neighbours_(and_how_many_O_each_metal_has)": "Ga at 1.83 Å (4 O), Ga at 1.91 Å (4 O), Zn at 1.93 Å (4 O)", "initial-state_shift_in_r²SCAN_eV": -0.04, "cross-section_in_Mb_at_every_0.5_eV_from_528_eV": {"r²SCAN, whole hole": "0.00 0.00 0.00 0.00 0.00 0.00 0.01 0.04 0.11 0.24 0.41 0.62 0.96 1.22 1.32 1.29 1.10 0.84 0.61 0.63 0.69 0.63 0.59 0.62 0.65 0.66 0.63 0.53 0.42 0.35 0.32 0.29 0.27 0.27 0.28 0.30 0.32 0.34 0.37 0.41 0.45"}, "peaks_in_eV_(and_Mb)": {"r²SCAN, whole hole": "535.2 (1.33), 537.9 (0.69), 540.5 (0.66)", "r²SCAN, half a hole": "535.7 (1.50), 540.5 (0.88)", "LAK, whole hole": "535.1 (1.31), 537.8 (0.65), 540.3 (0.64)"}, "edge_eV": {"r²SCAN, whole hole": 532.54, "r²SCAN, half a hole": 532.71, "LAK, whole hole": 532.53}, "mean_energy_eV": {"r²SCAN, whole hole": 538.58, "r²SCAN, half a hole": 539.0, "LAK, whole hole": 538.56}}, {"O": "atom 91", "neighbours_(and_how_many_O_each_metal_has)": "Ga at 1.82 Å (4 O), Zn at 1.93 Å (4 O), Zn at 1.94 Å (4 O)", "initial-state_shift_in_r²SCAN_eV": -0.2, "cross-section_in_Mb_at_every_0.5_eV_from_528_eV": {"r²SCAN, whole hole": "0.00 0.00 0.00 0.00 0.00 0.00 0.01 0.03 0.11 0.29 0.54 0.77 0.98 1.13 1.20 1.23 1.16 1.03 0.94 0.82 0.66 0.52 0.43 0.38 0.38 0.37 0.36 0.36 0.40 0.42 0.40 0.38 0.38 0.32 0.29 0.33 0.36 0.35 0.33 0.33 0.33"}, "peaks_in_eV_(and_Mb)": {"r²SCAN, whole hole": "535.5 (1.23), 542.5 (0.42)", "r²SCAN, half a hole": "536.4 (1.45), 541.9 (0.53)", "LAK, whole hole": "535.0 (1.21), 542.5 (0.40)"}, "edge_eV": {"r²SCAN, whole hole": 532.41, "r²SCAN, half a hole": 532.39, "LAK, whole hole": 532.31}, "mean_energy_eV": {"r²SCAN, whole hole": 538.38, "r²SCAN, half a hole": 538.77, "LAK, whole hole": 538.3}}, {"O": "atom 129", "neighbours_(and_how_many_O_each_metal_has)": "Ga at 1.87 Å (5 O), Zn at 1.87 Å (3 O), Zn at 1.93 Å (4 O)", "initial-state_shift_in_r²SCAN_eV": -0.43, "cross-section_in_Mb_at_every_0.5_eV_from_528_eV": {"r²SCAN, whole hole": "0.00 0.00 0.00 0.00 0.00 0.00 0.03 0.11 0.32 0.56 0.67 0.78 0.88 0.90 0.82 0.72 0.70 0.79 0.83 0.74 0.70 0.66 0.59 0.51 0.51 0.56 0.61 0.58 0.47 0.42 0.42 0.42 0.37 0.38 0.42 0.42 0.42 0.43 0.44 0.45 0.43"}, "peaks_in_eV_(and_Mb)": {"r²SCAN, whole hole": "534.4 (0.91), 536.8 (0.84), 541.1 (0.62)", "r²SCAN, half a hole": "534.6 (0.90), 536.6 (0.97), 540.9 (0.76), 544.9 (0.51), 547.1 (0.51)", "LAK, whole hole": "534.4 (0.85), 536.7 (0.82), 541.0 (0.59)"}, "edge_eV": {"r²SCAN, whole hole": 531.85, "r²SCAN, half a hole": 531.75, "LAK, whole hole": 531.69}, "mean_energy_eV": {"r²SCAN, whole hole": 538.89, "r²SCAN, half a hole": 539.2, "LAK, whole hole": 538.82}}, {"O": "atom 83", "neighbours_(and_how_many_O_each_metal_has)": "Ga at 1.80 Å (4 O), Ga at 1.90 Å (6 O), Zn at 1.99 Å (4 O)", "initial-state_shift_in_r²SCAN_eV": -0.57, "cross-section_in_Mb_at_every_0.5_eV_from_528_eV": {"r²SCAN, whole hole": "0.00 0.00 0.00 0.00 0.00 0.00 0.01 0.05 0.12 0.25 0.46 0.66 0.86 1.14 1.25 1.00 0.76 0.74 0.73 0.66 0.67 0.77 0.80 0.79 0.75 0.62 0.53 0.51 0.51 0.49 0.46 0.41 0.32 0.26 0.25 0.26 0.27 0.29 0.27 0.27 0.28"}, "peaks_in_eV_(and_Mb)": {"r²SCAN, whole hole": "534.9 (1.27), 538.9 (0.80)", "r²SCAN, half a hole": "535.1 (1.20), 539.6 (1.01)", "LAK, whole hole": "534.9 (1.27), 539.5 (0.74)"}, "edge_eV": {"r²SCAN, whole hole": 532.49, "r²SCAN, half a hole": 532.56, "LAK, whole hole": 532.41}, "mean_energy_eV": {"r²SCAN, whole hole": 538.59, "r²SCAN, half a hole": 539.04, "LAK, whole hole": 538.56}}, {"O": "atom 111", "neighbours_(and_how_many_O_each_metal_has)": "Ga at 1.83 Å (4 O), Ga at 1.86 Å (4 O), Ga at 1.89 Å (4 O)", "initial-state_shift_in_r²SCAN_eV": 0.23, "cross-section_in_Mb_at_every_0.5_eV_from_528_eV": {"r²SCAN, whole hole": "0.00 0.00 0.00 0.00 0.00 0.00 0.00 0.00 0.01 0.05 0.16 0.35 0.61 0.81 0.88 0.91 0.93 1.09 1.35 1.44 1.20 0.89 0.83 0.78 0.69 0.62 0.51 0.45 0.44 0.44 0.39 0.37 0.36 0.36 0.36 0.33 0.30 0.29 0.27 0.28 0.30"}, "peaks_in_eV_(and_Mb)": {"r²SCAN, whole hole": "537.4 (1.45)", "r²SCAN, half a hole": "537.5 (1.53)", "LAK, whole hole": "537.2 (1.36)"}, "edge_eV": {"r²SCAN, whole hole": 533.27, "r²SCAN, half a hole": 533.35, "LAK, whole hole": 533.23}, "mean_energy_eV": {"r²SCAN, whole hole": 538.99, "r²SCAN, half a hole": 539.6, "LAK, whole hole": 538.97}}, {"O": "atom 144", "neighbours_(and_how_many_O_each_metal_has)": "Ga at 1.85 Å (5 O), Ga at 1.86 Å (5 O), Zn at 1.87 Å (4 O)", "initial-state_shift_in_r²SCAN_eV": -0.4, "cross-section_in_Mb_at_every_0.5_eV_from_528_eV": {"r²SCAN, whole hole": "0.00 0.00 0.00 0.00 0.00 0.00 0.01 0.03 0.09 0.20 0.39 0.63 0.76 0.86 1.09 1.22 1.00 0.84 0.79 0.73 0.68 0.64 0.62 0.58 0.55 0.56 0.63 0.66 0.63 0.63 0.62 0.50 0.38 0.33 0.34 0.34 0.35 0.40 0.42 0.39 0.37"}, "peaks_in_eV_(and_Mb)": {"r²SCAN, whole hole": "535.4 (1.23), 541.4 (0.66), 546.9 (0.42)", "r²SCAN, half a hole": "535.6 (1.12), 542.6 (0.86), 546.7 (0.51)", "LAK, whole hole": "535.3 (1.19), 542.7 (0.63), 546.9 (0.41)"}, "edge_eV": {"r²SCAN, whole hole": 532.65, "r²SCAN, half a hole": 532.73, "LAK, whole hole": 532.62}, "mean_energy_eV": {"r²SCAN, whole hole": 539.12, "r²SCAN, half a hole": 539.55, "LAK, whole hole": 539.08}}, {"O": "atom 138", "neighbours_(and_how_many_O_each_metal_has)": "Ga at 1.80 Å (4 O), Zn at 1.92 Å (4 O), Zn at 1.93 Å (5 O)", "initial-state_shift_in_r²SCAN_eV": -0.63, "cross-section_in_Mb_at_every_0.5_eV_from_528_eV": {"r²SCAN, whole hole": "0.00 0.00 0.00 0.00 0.00 0.00 0.03 0.10 0.22 0.36 0.52 0.65 0.69 0.75 0.82 0.90 0.96 0.94 0.95 0.98 1.00 0.97 0.83 0.67 0.59 0.56 0.54 0.48 0.41 0.37 0.32 0.27 0.23 0.22 0.23 0.27 0.33 0.37 0.36 0.35 0.32"}, "peaks_in_eV_(and_Mb)": {"r²SCAN, whole hole": "538.1 (1.00), 546.6 (0.37)", "r²SCAN, half a hole": "538.4 (1.20), 546.5 (0.41)", "LAK, whole hole": "537.2 (0.97), 546.5 (0.36)"}, "edge_eV": {"r²SCAN, whole hole": 532.11, "r²SCAN, half a hole": 532.22, "LAK, whole hole": 532.06}, "mean_energy_eV": {"r²SCAN, whole hole": 538.57, "r²SCAN, half a hole": 539.04, "LAK, whole hole": 538.52}}], "mean_spectrum_of_those_atoms": {"cross-section_in_Mb_at_every_0.5_eV_from_528_eV": {"r²SCAN, whole hole": "0.00 0.00 0.00 0.00 0.00 0.00 0.01 0.05 0.13 0.26 0.43 0.65 0.87 1.04 1.10 1.05 0.95 0.89 0.87 0.84 0.80 0.74 0.68 0.62 0.59 0.56 0.53 0.49 0.45 0.44 0.41 0.36 0.33 0.31 0.31 0.31 0.33 0.35 0.35 0.35 0.35", "r²SCAN, half a hole": "0.00 0.00 0.00 0.00 0.00 0.01 0.03 0.07 0.15 0.24 0.36 0.49 0.65 0.84 0.99 1.07 1.09 1.06 1.02 1.02 1.00 0.95 0.88 0.83 0.80 0.76 0.71 0.66 0.61 0.57 0.52 0.45 0.40 0.38 0.38 0.38 0.39 0.40 0.40 0.40 0.40", "LAK, whole hole": "0.00 0.00 0.00 0.00 0.00 0.00 0.02 0.06 0.15 0.28 0.45 0.66 0.86 1.01 1.07 1.02 0.92 0.88 0.85 0.80 0.75 0.69 0.65 0.60 0.57 0.54 0.51 0.47 0.44 0.42 0.40 0.36 0.32 0.30 0.30 0.31 0.33 0.34 0.34 0.34 0.34"}, "peaks_in_eV_(and_Mb)": {"r²SCAN, whole hole": "535.0 (1.10)", "r²SCAN, half a hole": "536.0 (1.09)", "LAK, whole hole": "535.0 (1.07)"}, "edge_eV": {"r²SCAN, whole hole": 532.47, "r²SCAN, half a hole": 532.54, "LAK, whole hole": 532.4}, "mean_energy_eV": {"r²SCAN, whole hole": 538.69, "r²SCAN, half a hole": 539.12, "LAK, whole hole": 538.65}}, "run_times": ["r²SCAN ground state, with core levels and field gradients, in VASP (168 atoms): 451 s on 16 vCPUs (Intel Xeon).", "r²SCAN single point with a core hole, and its absorption at that density, in VASP, 8 runs (168 atoms): 1,832 to 2,732 s each on 16 vCPUs (AMD EPYC, Intel Xeon).", "r²SCAN single point with half a core hole, and its absorption at that density, in VASP, 8 runs (168 atoms): 1,798 to 2,287 s each on 16 vCPUs (AMD EPYC, Intel Xeon).", "LAK single point with a core hole, and its absorption at that density, in VASP, 8 runs (168 atoms): 1,375 to 2,858 s each on 16 vCPUs (AMD EPYC).", "LAK ground state, with core levels and field gradients, in VASP (168 atoms): 470 s on 16 vCPUs (AMD EPYC)."]}